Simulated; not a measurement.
{"formula": "TaMn4Pt", "space_group": "F-43m", "property": "relaxed structure and formation energy", "method": {"name": "r²SCAN", "program": "dft", "known_error": "On magnetic metals in our tests, it missed measured formation enthalpies by 0.08 eV per atom and volumes by 2% on average. Its competing phases and elements may have used any of our builds. Put on one zero, their energies agreed within 0.13 meV per atom in nine of ten, but about one magnetic run in fifty ended in another state."}, "notes": ["A learned potential took the relaxation's first steps, and DFT finished it. No distortion of lower symmetry was looked for, except any that an order of spins or orbitals brings, so the crystal may be unstable against one.", "The values with spin–orbit coupling rest on a further run, with no atom moved and the spins started along c. All the others leave it out.", "The hull is built from a list of measured and predicted phases of these elements, in the same method. Most of those were relaxed by a learned potential and then loosely by DFT, which in a few left the potential's cell as it was.", "In our tests the cohesive energies of 22 transition metals missed by 0.4 eV per atom on average, and a compound carries its elements' errors in proportion.", "The states at the Fermi level are averaged over about 0.1 eV.", "The formation energy is relative to bcc Ta, antiferromagnetic δ-Mn (lower in r²SCAN than its usual form) and fcc Pt.", "Our list of phases has no other structure of this formula, so none was compared.", "r²SCAN can give a metal moments that are too large, or that the real one lacks, and can choose the wrong order."], "caution": "Some of these results are doubtful; see the notes after them.", "structure": {"cell": {"a": 6.901}, "sites": [["Ta", "4a", 0, 0, 0], ["Mn", "16e", 0.6235, 0.6235, 0.6235], ["Pt", "4c", 0.25, 0.25, 0.25]], "relaxed_in": "r²SCAN", "before_relaxation": {"source": "a calculated one from the Alexandria database", "space_group": "F-43m", "cell": {"a": 6.728}, "sites": [["Ta", "4a", 0, 0, 0], ["Mn", "16e", 0.6217, 0.6217, 0.6217], ["Pt", "4c", 0.25, 0.25, 0.25]]}}, "values": {"formation_energy_eV_per_atom": -0.143, "energy_above_hull_meV_per_atom": 220, "cohesive_energy_eV_per_atom": 4.57, "band_gap_eV": 0.0, "states_at_fermi_level_per_eV_per_atom": 0.84, "unenhanced_sommerfeld_coefficient_mJ_per_K2_per_mol_of_atoms": 1.99, "density_g_per_cm3": 12.04, "volume_Å3_per_atom": 13.69, "magnetic_order": "antiferromagnetic", "kind_of_order_is_decided_in_this_method": true, "net_moment_μB_per_formula_unit": 0.0, "formation_energy_with_spin_orbit_eV_per_atom": -0.144, "band_gap_with_spin_orbit_eV": 0.0, "states_at_fermi_level_with_spin_orbit_per_eV_per_atom": 0.85, "dimensions_of_bonding": 3, "is_polar": false, "nearest_neighbours_Å": {"Mn–Mn": 2.41, "Mn–Pt": 2.86, "Ta–Mn": 2.86}, "neighbours": {"Ta": "12 Mn at 2.86 Å and 4 Pt at 2.99 Å", "Mn": "6 Mn (3 at 2.41 and 3 at 2.47 Å), 3 Pt at 2.86 Å and 3 Ta at 2.86 Å [icosahedron]", "Pt": "12 Mn at 2.86 Å and 4 Ta at 2.99 Å"}, "lowest_mixture_of_other_formulas": [{"formula": "Mn3Pt", "space_group": "I4/mmm", "share_of_atoms": 0.667, "formation_energy_eV_per_atom": -0.479, "structure_is_by_analogy": true}, {"formula": "TaMn", "space_group": "Pm-3m", "share_of_atoms": 0.333, "formation_energy_eV_per_atom": -0.131, "structure_is_by_analogy": true}], "energy_above_that_mixture_meV_per_atom": 220}, "notes_on_the_results": {"notes": ["In its magnetic order, a distortion strains the crystal by up to 0.8% and shifts atoms by up to 0.04 Å, which is averaged out in the structure that is given."]}, "run_times": {"relaxation_and_ground_state": ["The learned potential PET-OMat, first guess at the structure, which DFT may not use (6 atoms): 8 s on 4 vCPUs (Intel Xeon).", "r²SCAN single point, 2 runs (6 atoms, spin-polarised): 17 s (5×5×5 k-mesh) and 30 s (8×8×8 k-mesh, light settings) on 4 vCPUs (Intel Xeon).", "r²SCAN relaxation (6 atoms, 8×8×8 k-mesh, spin-polarised, 6 steps): 30 s on 4 vCPUs (Intel Xeon).", "r²SCAN relaxation, 4 runs (12 atoms, 256 k-points, spin-polarised): from 25 s to 57 s (both of those: 7 steps) on 16 vCPUs (Intel Xeon), summing to 2.7 min.", "r²SCAN single point, 15 runs: from 11 s (6 atoms, 8×8×8 k-mesh, spin-polarised, light settings) to 56 s (12 atoms, 256 k-points, spin-polarised, light settings) on 4 vCPUs (Intel Xeon), summing to 8.1 min.", "r²SCAN single point, 3 runs (12 atoms, spin-polarised): from 16 s (256 k-points, light settings) to 35 s (490 k-points) on 16 vCPUs (Intel Xeon), summing to 81 s.", "r²SCAN single point with band energies (12 atoms, 490 k-points, bands at 149 k-points, spin-polarised): 64 s on 16 vCPUs (Intel Xeon).", "r²SCAN single point with density of states (12 atoms, 108 k-points, 864-point k-mesh for the density of states, spin-polarised): 33 s on 16 vCPUs (Intel Xeon).", "r²SCAN+SOC single point with density of states (12 atoms, 108 k-points, 864-point k-mesh for the density of states): 23 s on 16 vCPUs (AMD EPYC).", "Together these used 2.2 vCPU-hours."]}}